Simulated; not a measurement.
{"formula": "In3GaAs4", "space_group": "P-43m", "property": "piezoelectric response", "method": {"name": "r²SCAN+rVV10, from the Berry phases and stresses of strained cells, the Born charges and the vibrations at Γ, at 0 K, with the response to a field in r²SCAN", "program": "dft", "known_error": "In our tests of r²SCAN on three crystals like wurtzite, d₃₃ was 2 to 20% from the measured one, and a soft crystal's coefficients, or those whose electrons' and atoms' parts largely cancel, can be much further off."}, "notes": ["The coefficients are the independent ones of one domain, in Voigt's notation, with x along a and y in the plane of a and b. e is for a held strain, and d for a free crystal."], "caution": "Some of these results are doubtful; see the notes after them.", "structure": {"cell": {"a": 5.973}, "sites": [["In", "3c", 0, 0.5, 0.5], ["Ga", "1a", 0, 0, 0], ["As", "4e", 0.2395, 0.2395, 0.2395]], "relaxed_in": "r²SCAN+rVV10", "starting_structure": "an ordered model of a disordered alloy, made by putting other elements into a structure from the Materials Project or the Crystallography Open Database and relaxing it with the learned potential PET-OMat"}, "values": {"largest_longitudinal_e_C_per_m2": null, "largest_longitudinal_d_pC_per_N": null, "largest_shear_d_pC_per_N": null, "size_of_hydrostatic_d_pC_per_N": null, "largest_longitudinal_g_mV_m_per_N": null, "largest_thickness_coupling_k2_percent": null, "largest_shear_thickness_coupling_k2_percent": null, "largest_clamped_film_e31f_C_per_m2": null, "largest_harvesting_figure_GPa": null, "e_C_per_m2": null, "d_pC_per_N": null}, "ground_state": {"method": "r²SCAN+rVV10", "program": "dft", "energy_above_hull_meV_per_atom": 15, "magnetic_order": "none"}, "notes_on_the_results": {"notes": ["The numbers that follow are only as calculated, and are too unsure to count as results. In r²SCAN+rVV10 the least direct gap is only 0.26 eV, which is too small for us to rely on the response to a field.", "Piezoelectric stress coefficient: e₁₄ = −0.12 C/m². Strain coefficient, for a free crystal, as calculated but too unsure to count: d₁₄ = −2.9 pC/N.", "Elastic constants, with the atoms free and no field: C₁₁ = 91.3, C₁₂ = 49.3 and C₄₄ = 42.3 GPa.", "The longitudinal e is largest in size along [111], at −0.14 C/m². Of that, −0.99 comes from the electrons with the atoms held, and +0.85 from the atoms' shifts, to which the vibration at 234 cm⁻¹ (50% As and 45% Ga, by kinetic energy) gives +0.46.", "A plate's most nearly longitudinal thickness vibration has a coupling k² of up to 0.1%, with the plate's normal along [111]. Along it, the static permittivity with the cell held is 15.8, and the stiffness against stretching is 120 GPa. A shear thickness vibration's k² is up to 0.3%, with the normal along [110]. Its motion is along (x, y, z) = (0.00, 0.00, 1.00), with an e of 0.12 C/m² in size and a stiffness at zero field of 42.3 GPa. The static permittivity along that normal is 15.8.", "In a film that its substrate holds in the plane, the transverse coefficient e₃₁,f, which is the charge on its faces for a stretch in the plane, is up to 0.12 C/m² in size, with the film's normal along [001]. With that normal, e₃₁,f is −0.12 C/m² for a stretch along (x, y, z) = (0.71, 0.71, 0.00), against +0.12 for one across that. Of the −0.12, −0.86 comes from the electrons with the atoms held, and +0.74 from the atoms' shifts, to which the vibration at 234 cm⁻¹ (50% As and 45% Ga, by kinetic energy) gives +0.40. The harvesting figure e₃₁,f²/ε is up to 0.1 GPa, with the normal along [001], where the film's relative permittivity is 15.8.", "In size, the largest longitudinal d is 1.7 pC/N, along [111]. The largest voltage coefficient g of a plate with electrodes on its faces, which is d over the free crystal's permittivity, both along its normal, is 12.1 mV m/N, along [111]. The largest shear coefficient of any cut is 2.9 pC/N in size, with the field along [001], and the shear in the plane normal to the field. The crystal isn't polar, so an equal pressure on all sides gives no polarisation.", "The electrons' and the atoms' parts largely cancel, so e and the figures that follow from it are rough.", "The remaining notes are on the crystal's structure and ground state.", "In r²SCAN+rVV10, a gap as narrow as this crystal's is often half the real one, or less."]}, "run_times": {"this_property": ["r²SCAN+rVV10 finite-difference Γ-point phonons with their ground state (8 atoms, 256 k-points): 47 s on 16 vCPUs (AMD EPYC).", "r²SCAN DFPT permittivity and Born charges with their ground state (8 atoms, 256 k-points, 256-point k-mesh for the density and further k-points of its own for the field's response): 31 s on 16 vCPUs (AMD EPYC).", "r²SCAN+rVV10 single point with Berry-phase polarisation (8 atoms, 8×8×8 k-mesh): 49 s on 4 vCPUs (AMD EPYC).", "r²SCAN+rVV10 single point with Berry-phase polarisation, 2 runs (8 atoms, 8×8×8 k-mesh): 44 to 50 s each on 16 vCPUs (AMD EPYC).", "Together these used 49 vCPU-minutes."]}}